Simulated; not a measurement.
{"formula": "MgSeO4", "space_group": "Cmce", "property": "relaxed structure and formation energy", "method": {"name": "r²SCAN", "program": "dft", "known_error": "On oxides and halides in our tests, it missed measured formation enthalpies by 0.07 eV per atom and volumes by 1% on average. Its competing phases and elements may have used any of our builds. Put on one zero, their energies agreed within 0.13 meV per atom in nine of ten, but about one magnetic run in fifty ended in another state."}, "notes": ["A learned potential took the relaxation's first steps, and DFT finished it. No distortion of lower symmetry was looked for, except any that an order of spins or orbitals brings, so the crystal may be unstable against one.", "The hull is built from a list of measured and predicted phases of these elements, in the same method. Most of those were relaxed by a learned potential and then loosely by DFT, which in a few left the potential's cell as it was.", "A label such as O1 counts that element's sites, in the structure's order.", "The formation energy is relative to hcp Mg, trigonal Se and O₂ molecules.", "The gap in r²SCAN is typically 20 to 30% too narrow, by our tests."], "structure": {"cell": {"a": 6.677, "b": 13.315, "c": 6.311}, "sites": [["Mg", "8f", 0, 0.1072, 0.1345], ["Se", "8f", 0, 0.1296, 0.6023], ["O", "8f", 0, 0.0517, 0.8075], ["O", "8f", 0, 0.2413, 0.7043], ["O", "16g", 0.1879, 0.1099, 0.4395]], "relaxed_in": "r²SCAN", "before_relaxation": {"source": "a guess, made by putting other elements into another crystal's structure, and relaxing or resizing it with learned potentials", "space_group": "Cmce", "cell": {"a": 6.73, "b": 13.283, "c": 6.263}, "sites": [["Mg", "8f", 0, 0.1072, 0.1355], ["Se", "8f", 0, 0.1296, 0.6036], ["O", "8f", 0, 0.051, 0.8097], ["O", "8f", 0, 0.2414, 0.7071], ["O", "16g", 0.1873, 0.1098, 0.4405]]}}, "values": {"formation_energy_eV_per_atom": -1.508, "energy_above_hull_meV_per_atom": 59, "cohesive_energy_eV_per_atom": 4.11, "band_gap_eV": 3.96, "gap_is_direct": false, "least_direct_gap_eV": 4.11, "density_g_per_cm3": 3.96, "volume_Å3_per_atom": 11.69, "magnetic_order": "none", "dimensions_of_bonding": 3, "is_polar": false, "nearest_neighbours_Å": {"Se–O": 1.62, "Mg–O": 2.06}, "neighbours": {"Mg": "7 O at 2.06 to 2.30 Å", "Se": "4 O (1 at 1.62, 2 at 1.64 and 1 at 1.66 Å) [SeO₄ tetrahedron, angles 100 to 113°]", "O1": "1 Se at 1.66 Å and 2 Mg at 2.15 and 2.19 Å", "O2": "1 Se at 1.62 Å and 1 Mg at 2.06 Å", "O3": "1 Se at 1.64 Å and 2 Mg at 2.14 and 2.30 Å"}, "shortest_distances_of_other_pairs_Å": {"Mg–Mg": 3.32}, "lowest_mixture_of_other_formulas": [{"formula": "MgSeO3", "space_group": "C2/c", "share_of_atoms": 0.833, "formation_energy_eV_per_atom": -1.79, "structure_is_by_analogy": true}, {"formula": "O2", "space_group": "C2/m", "share_of_atoms": 0.167, "formation_energy_eV_per_atom": -0.028, "structure_is_from": "the Materials Project"}], "energy_above_that_mixture_meV_per_atom": -12}, "measured": ["Measured on MgSeO4 (phase not stated): formation enthalpy -968.51 kJ/mol (298 K).", "Measured on MgSeO4 (phase not stated): formation enthalpy -968.04 kJ/mol (298 K)."], "notes_on_the_results": {"notes": ["Through its 7 O, Mg shares edges with 3 Mg and 1 Se, and corners with 5 Se. Through its 4 O, Se shares an edge with 1 Mg, and corners with 5 Mg.", "The crystal lies 59 meV per atom above another structure of this formula, one from the Materials Project in space group Cmcm. That structure has a formation energy of −1.567 eV per atom and 12.1 Å³ per atom, and is listed with 12 atoms in its primitive cell. On its own mesh of k-points, that structure's gap is 4.0 eV in r²SCAN. The Materials Project or the COD lists a sample in that space group.", "The relaxed crystal is itself among the listed phases, one built by analogy with a form of CaSeO₄.", "No moments survive from a start with parallel spins.", "The band gap is indirect, from a point near k = (0, 0, 0.43) to Γ. The least direct gap lies at Γ. Here k is in the reciprocal axes of the conventional cell."]}, "run_times": {"relaxation_and_ground_state": ["The learned potential PET-MAD, first guess at the structure, which DFT may not use (24 atoms): 15 s on 4 vCPUs (Intel Xeon).", "r²SCAN single point, 2 runs (24 atoms): 23 s (36 k-points, spin-polarised) and 24 s (128 k-points) on 4 vCPUs (Intel Xeon).", "r²SCAN relaxation (24 atoms, 36 k-points, 6 steps): 20 s on 16 vCPUs (Intel Xeon).", "r²SCAN single point with band energies (24 atoms, 36 k-points, bands at 63 k-points): 13 s on 16 vCPUs (Intel Xeon).", "r²SCAN single point with band energies, 2 runs (24 atoms, 36 k-points): 17 s (bands at 7 k-points) and 21 s (bands at 15 k-points) on 4 vCPUs (Intel Xeon).", "Together these used 15 vCPU-minutes."]}}